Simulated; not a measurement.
{"formula": "SrPbHgCl6", "space_group": "P-31c", "property": "Bader charges", "method": {"name": "r²SCAN+rVV10, with Bader's analysis of the density", "program": "our DFT code", "known_error": "In our tests on over 100 crystals, our DFT code's and VASP's mean charges of an element differed by 0.01 e in the median, and by about 0.3 e at most, in perchlorates, where our DFT code's match a calculation with all the electrons."}, "notes": ["A Bader charge is not an oxidation state: in a salt it's usually smaller, and in an alloy it also counts how the atoms share the space.", "Our own script averages the atoms' charges, and gives any maximum of the density on a bond between two like atoms of a non-metal or metalloid to those atoms.", "The values leave out spin–orbit coupling.", "The remaining notes are on the crystal's structure and ground state.", "Without spin–orbit coupling, the gap in r²SCAN+rVV10 of a halide of Tl or Pb is typically about 10% too narrow.", "With spin–orbit coupling a gap in r²SCAN+rVV10 is usually too narrow, so it needn't be nearer the real one than the gap without."], "values": {"mean_charges_e": {"Sr": 1.64, "Pb": 1.37, "Hg": 0.97, "Cl": -0.66}, "mean_basin_volumes_Å3": {"Sr": 18.9, "Pb": 24.5, "Hg": 19.7, "Cl": 33.4}}, "structure": {"cell": {"a": 7.066, "c": 12.312}, "sites": [["Sr", "2c", "1/3", "2/3", 0.25], ["Pb", "2b", 0, 0, 0], ["Hg", "2d", "2/3", "1/3", 0.25], ["Cl", "12i", 0.0227, 0.3562, 0.6254]], "relaxed_in": "r²SCAN+rVV10", "starting_structure": "a calculated one from the Alexandria database"}, "ground_state": {"method": "r²SCAN+rVV10", "program": "our DFT code", "energy_above_hull_meV_per_atom": 77, "magnetic_order": "none"}, "run_times": {"this_property": ["Our DFT code, r²SCAN+rVV10 single point with Bader charges (18 atoms, 75 k-points): 40 s on 4 vCPUs (Intel Xeon)."]}}